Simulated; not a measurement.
{"formula": "Sc2WSi2", "space_group": "P4/mbm", "property": "relaxed structure and formation energy", "method": {"name": "r²SCAN", "program": "dft", "known_error": "On alloys and other crystals with few anions or none in our tests, it missed measured formation enthalpies by 0.05 eV per atom and volumes by 1.5% on average. Its competing phases and elements may have used any of our builds. Put on one zero, their energies agreed within 0.13 meV per atom in nine of ten, but about one magnetic run in fifty ended in another state."}, "notes": ["A learned potential took the relaxation's first steps, and DFT finished it. No distortion of lower symmetry was looked for, except any that an order of spins or orbitals brings, so the crystal may be unstable against one.", "The values with spin–orbit coupling rest on a further run, with no atom moved. All the others leave it out.", "The hull is built from a list of measured and predicted phases of these elements, in the same method. Most of those were relaxed by a learned potential and then loosely by DFT, which in a few left the potential's cell as it was.", "In our tests the cohesive energies of 22 transition metals missed by 0.4 eV per atom on average, and a compound carries its elements' errors in proportion.", "The states at the Fermi level are averaged over about 0.1 eV.", "The formation energy is relative to hcp Sc (ferromagnetic in r²SCAN, unlike the real metal; the moments lower that metal by about 40 meV per Sc atom), bcc W and diamond Si.", "Our list of phases has no other structure of this formula, so none was compared."], "structure": {"cell": {"a": 6.662, "c": 3.842}, "sites": [["Sc", "4g", 0.1766, 0.6766, 0], ["W", "2b", 0, 0, 0.5], ["Si", "4h", 0.371, 0.871, 0.5]], "relaxed_in": "r²SCAN", "before_relaxation": {"source": "a calculated one from the Alexandria database", "space_group": "P4/mbm", "cell": {"a": 6.684, "c": 3.83}, "sites": [["Sc", "4g", 0.1764, 0.6764, 0], ["W", "2b", 0, 0, 0.5], ["Si", "4h", 0.3713, 0.8713, 0.5]]}}, "values": {"formation_energy_eV_per_atom": -0.612, "energy_above_hull_meV_per_atom": 84, "cohesive_energy_eV_per_atom": 5.68, "band_gap_eV": 0.0, "states_at_fermi_level_per_eV_per_atom": 0.49, "unenhanced_sommerfeld_coefficient_mJ_per_K2_per_mol_of_atoms": 1.16, "density_g_per_cm3": 6.43, "volume_Å3_per_atom": 17.05, "magnetic_order": "none", "formation_energy_with_spin_orbit_eV_per_atom": -0.604, "band_gap_with_spin_orbit_eV": 0.0, "states_at_fermi_level_with_spin_orbit_per_eV_per_atom": 0.5, "dimensions_of_bonding": 3, "is_polar": false, "nearest_neighbours_Å": {"Si–Si": 2.43, "W–Si": 2.62, "Sc–Si": 2.65}, "neighbours": {"Sc": "6 Si (2 at 2.65 and 4 at 2.82 Å), 4 W at 3.12 Å and 5 Sc (1 at 3.33 and 4 at 3.47 Å)", "W": "4 Si at 2.62 Å and 8 Sc at 3.12 Å [distorted cuboctahedron]", "Si": "1 Si at 2.43 Å, 2 W at 2.62 Å and 6 Sc (2 at 2.65 and 4 at 2.82 Å)"}, "shortest_distances_of_other_pairs_Å": {"W–W": 3.84}, "lowest_mixture_of_other_formulas": [{"formula": "ScSi", "space_group": "Cmcm", "share_of_atoms": 0.8, "formation_energy_eV_per_atom": -0.87, "structure_is_from": "the Materials Project"}, {"formula": "W", "share_of_atoms": 0.2}], "energy_above_that_mixture_meV_per_atom": 84}, "notes_on_the_results": {"notes": ["No lower state came from starting with parallel or opposed spins."]}, "run_times": {"relaxation_and_ground_state": ["The learned potential PET-MAD, first guess at the structure, which DFT may not use (10 atoms): 9 s on 4 vCPUs (Intel Xeon).", "r²SCAN single point, 10 runs: from 6 s (10 atoms, 180 k-points, light settings) to 25 s (20 atoms, 96 k-points, spin-polarised, light settings) on 4 vCPUs (AMD EPYC), summing to 2.1 min.", "r²SCAN single point, 2 runs (20 atoms, spin-polarised, light settings): 6 s (96 k-points) and 10 s (90 k-points) on 16 vCPUs (AMD EPYC).", "r²SCAN relaxation (10 atoms, 216 k-points, 5 steps): 20 s on 4 vCPUs (AMD EPYC).", "r²SCAN single point with band energies (10 atoms, 250 k-points, bands at 148 k-points): 8 s on 16 vCPUs (AMD EPYC).", "r²SCAN single point with density of states (10 atoms, 108 k-points, 864-point k-mesh for the density of states): 13 s on 4 vCPUs (AMD EPYC).", "r²SCAN+SOC single point with density of states (10 atoms, 108 k-points, 864-point k-mesh for the density of states): 16 s on 16 vCPUs (AMD EPYC).", "Together these used 22 vCPU-minutes."]}}